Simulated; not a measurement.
{"formula": "CsNiCr2O8", "space_group": "P-1", "property": "a calculation that gave no result", "of": {"calculation": "magnetocrystalline anisotropy", "settings": {"functional": "r2SCAN", "self-consistent": false}}, "method": {"name": "magnetocrystalline anisotropy, for the crystal as relaxed in r²SCAN+U (U = 2.4 eV on Ni and 1 eV on Cr)", "program": "dft"}, "notes": ["The remaining notes are on the crystal's structure and ground state.", "In our tests on oxides, the gap in r²SCAN with a U missed measured ones by 0.5 eV on average, and was about as often too wide as too narrow.", "r²SCAN+U can choose the wrong magnetic order, or give one to a crystal that really has none."], "caution": "The crystal's structure or ground state is in some doubt; see the notes after the results.", "structure": {"cell": {"a": 5.051, "b": 5.099, "c": 8.409, "alpha": 91.67, "beta": 90.34, "gamma": 118.95}, "sites": [["Cs", "1a", 0, 0, 0], ["Ni", "1b", 0, 0, 0.5], ["Cr", "2i", 0.3407, 0.678, 0.3061], ["O", "2i", 0.0567, 0.7397, 0.361], ["O", "2i", 0.2835, 0.3537, 0.3637], ["O", "2i", 0.3228, 0.0466, 0.6307], ["O", "2i", 0.3391, 0.6707, 0.1149]], "relaxed_in": "r²SCAN+U (U = 2.4 eV on Ni and 1 eV on Cr)", "starting_structure": "a calculated one from the Alexandria database"}, "ground_state": {"method": "r²SCAN+U", "program": "dft", "energy_above_hull_meV_per_atom": 69, "magnetic_order": "ferromagnetic", "kind_of_order_is_decided_in_this_method": false}, "notes_on_the_results": {"notes": ["The anisotropy is not settled, since second variation couldn't be solved, and self-consistent runs alone aren't made for an order of so low a symmetry. The finest k-mesh has 96 points, with a smearing of 0.05 eV.", "The remaining notes are on the crystal's structure and ground state.", "The crystal's relaxation began in space group P-3 with 12 atoms in the primitive cell, and didn't keep that symmetry.", "The magnetic order is undecided, since the lowest states are too close to rank with confidence."]}, "run_times": {"this_calculation": ["r²SCAN single point with force-theorem magnetic anisotropy, stopped by an error (12 atoms, 96 k-points, spin-polarised): 40 s on 16 vCPUs (Intel Xeon).", "r²SCAN single point (12 atoms, 96 k-points, spin-polarised): 32 s on 16 vCPUs (Intel Xeon).", "pymatgen, Ewald sums of magnetic dipoles: 2 s on 4 vCPUs (AMD EPYC).", "Together these used 19 vCPU-minutes."]}}